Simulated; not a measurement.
{"material": "amorphous SiO₂/largely crystalline HfO₂ with an oxide layer of 75% Dy and 25% La", "family": "dipole layers between amorphous silica and largely crystalline hafnia", "design": {"dopant": "La", "codopant": "Dy", "share": 75}, "added_cations_1e14_per_cm2": {"Dy": 5.44, "La": 1.81}, "method": "Learned potentials made this structure. NEP89 quenched the two films, and PET-MAD relaxed them, and then, with every mass set to 25 u, melted the middle of the stack at 5000 K, held it at 3200 K for 4.5 ps, cooled it to 1400 K in 9 ps and then to 100 K, and relaxed it. r²SCAN in our DFT code at 500 eV (PAW, Γ point, dipole correction) then relaxed it for up to 12 steps, towards 0.12 eV/Å. Atoms tagged 0 stayed where the potentials put them, and those tagged 2 moved as one body. The undoped stacks' and crystalline oxides' values were calculated beforehand in our DFT code, with the same PAW files. A threshold shift is the vacuum step of a blank, which is the same stack with a layer of HfO₂, less this stack's. The learned potential is poor for open 4f shells, so it melted Y in place of Dy, and only the DFT relaxation tells the two apart. There Dy is trivalent, with its 4f electrons held in the core, so their levels are left out of the gap.", "check_against_measurements": "This method missed its check: for six elements, differences between mean shifts were 0.32 V off, where 0.25 was allowed and predicting no change gives 0.44. That supports a large change's direction, and not its size. The other quantities are unchecked. Measured with Dy alone, in other stacks: about −0.25 V from a 1 nm cap, of which an unknown share reached the interface (Van Elshocht et al., Journal of Vacuum Science and Technology B 27, 209, 2009).", "limits": "There is no silicon channel, gate metal or fixed charge, and the layer was put at the interface by hand. The potentials have no explicit long-range electrostatics. PET-MAD's energies favour large dipoles more than r²SCAN's do, so it probably exaggerates differences between layers. The slab's free faces can set its gap. The melt's height is fixed by an assumed volume for each oxide, which the added thickness mostly repeats.", "note": "This is one small glass. Its step scatters from glass to glass by 0.6 to 1.2 V, depending on the layer, so only the mean of many is a prediction. A state's shares are as our DFT code divides it among the atoms, and another division would give other shares.", "caution": "Some of these results are doubtful; see the notes after them.", "zero_of_the_shifts": "The blank only adds HfO₂ to HfO₂, which should shift nothing, yet its vacuum step lies 0.26 ± 0.05 V from that of the stack with no layer, for an unknown cause. So the zero of these shifts is unsure by about that much, and those from the blank were mostly more negative than the measured ones.", "threshold_shift_of_all_cells_V": {"mean": -0.403, "standard_error": 0.076, "cells": 128, "mean_from_the_stack_with_no_layer": -0.138}, "r2SCAN": {"vacuum_step_hafnia_less_silica_eV": -2.115, "slab_gap_eV": 3.667, "highest_filled_state_shares": {"Si": 0.01, "O": 0.94, "Hf": 0.0, "Dy": 0.01, "La": 0.03}, "lowest_empty_state_shares": {"Si": 0.0, "O": 0.39, "Hf": 0.61, "Dy": 0.0, "La": 0.0}, "threshold_shift_V": 0.32, "largest_force_left_eV_per_angstrom": 0.053, "dopants": {"Dy": {"effective_coordination_number": 4.79, "oxygen_bond_angstrom": 2.227, "share_of_its_oxygens_on_Si": 0.64, "share_of_its_oxygens_on_Hf": 0.36}, "La": {"effective_coordination_number": 5.0, "oxygen_bond_angstrom": 2.433, "share_of_its_oxygens_on_Si": 0.58, "share_of_its_oxygens_on_Hf": 0.33}}, "Si_O_Si_bridges": 40, "oxygens_on_one_Si": 16, "O_O_bonds": 0}, "structure_from_the_learned_potentials": {"cell_angstrom": [10.5, 10.5, 29.0], "elements": "Si O O Si O O Si O O O O O O O O O O O Si Si O Si O O O O Si Si O O Si O O Si Si O Si O Si Si O O O O Si Si O O O O O O O Si Si O O O Si Si Si O O Si O O O Si O O O Si O O O O Hf O O O O Hf O O O O Hf O O O O O O Hf O Hf O O Hf O O O O Hf Hf Hf Hf Hf O Hf Hf Hf Hf O Hf Hf Hf O Hf O O O O Hf O Hf O O O O O O O O O O Hf O O Hf O Hf O O O O Dy Dy O O Dy Dy O O O La Dy O Dy O O O La O", "tags": "00100110100011011001000010011011101100100111100001101101110010010111010111121121111211222212122221221222112121112122112211122111221212221122211211111111111111111111", "positions_angstrom": [[9.808, 4.388, 5.862], [6.827, 3.411, 7.656], [9.426, 6.873, 12.026], [0.954, 9.727, 6.309], [6.502, 7.398, 5.313], [4.995, 7.111, 9.691], [2.955, 4.49, 9.067], [2.878, 5.903, 8.218], [8.627, 7.542, 9.639], [0.759, 0.532, 5.324], [5.803, 4.938, 5.865], [9.678, 7.114, 7.317], [5.681, 8.889, 11.614], [4.027, 0.997, 11.515], [9.866, 4.404, 7.477], [2.903, 8.332, 8.927], [4.694, 3.008, 18.217], [4.779, 7.23, 7.15], [6.358, 0.833, 6.297], [8.309, 1.936, 10.154], [8.28, 4.0, 5.468], [10.03, 7.358, 5.754], [0.396, 3.266, 5.369], [7.738, 0.859, 7.196], [5.968, 4.462, 10.211], [0.888, 8.255, 5.628], [6.811, 3.658, 6.059], [9.881, 6.906, 10.487], [1.836, 10.007, 10.745], [4.859, 0.7, 7.014], [10.363, 4.143, 8.99], [3.202, 7.87, 11.469], [1.279, 3.458, 14.338], [3.263, 0.778, 7.448], [5.869, 3.408, 8.987], [3.364, 4.788, 10.615], [3.914, 7.117, 8.494], [10.159, 9.804, 7.331], [1.014, 4.408, 15.616], [6.037, 6.415, 6.509], [4.265, 3.652, 8.475], [8.352, 7.484, 14.399], [6.647, 2.067, 9.729], [1.476, 3.799, 8.961], [4.822, 7.602, 11.263], [0.844, 1.93, 6.174], [7.196, 6.24, 7.667], [6.655, 10.052, 5.316], [10.175, 5.834, 5.187], [1.67, 1.942, 11.34], [10.21, 5.457, 9.902], [2.39, 1.992, 6.737], [0.716, 7.787, 10.357], [2.684, 0.914, 10.617], [7.415, 8.677, 5.711], [8.234, 1.552, 11.69], [9.299, 3.125, 9.693], [3.148, 0.998, 9.046], [9.21, 0.554, 7.843], [8.287, 7.394, 8.086], [5.8, 1.728, 15.13], [6.299, 2.237, 5.453], [8.869, 8.301, 5.066], [2.17, 8.463, 10.377], [10.222, 1.77, 7.374], [0.228, 8.566, 13.709], [1.16, 5.998, 15.482], [4.846, 4.758, 11.405], [7.6, 8.695, 7.353], [8.935, 0.585, 9.421], [2.43, 9.941, 6.977], [9.288, 8.012, 13.174], [6.264, 0.253, 20.055], [6.534, 8.576, 16.314], [6.304, 5.704, 20.221], [6.27, 9.016, 23.922], [6.278, 4.163, 18.711], [2.737, 7.926, 20.061], [2.772, 9.019, 23.924], [6.291, 2.835, 20.17], [9.852, 7.939, 19.996], [9.768, 9.331, 18.522], [9.53, 8.554, 16.658], [4.516, 6.614, 21.92], [9.739, 5.43, 20.235], [1.81, 0.772, 14.048], [4.514, 2.616, 23.496], [9.768, 6.578, 23.881], [1.018, 9.338, 22.111], [2.768, 3.764, 23.934], [9.975, 4.126, 16.307], [6.266, 1.323, 23.867], [4.615, 5.514, 18.266], [2.768, 10.453, 22.391], [1.01, 1.368, 21.911], [6.27, 10.454, 22.394], [4.514, 1.363, 21.911], [2.634, 9.394, 16.501], [9.769, 10.458, 22.397], [9.77, 9.021, 23.929], [7.937, 2.994, 18.214], [4.519, 9.336, 22.105], [8.018, 1.367, 21.915], [4.52, 7.87, 23.501], [0.894, 1.5, 19.737], [8.026, 1.545, 19.797], [1.016, 2.616, 23.501], [2.96, 4.238, 18.4], [6.263, 3.765, 23.924], [1.064, 6.746, 19.768], [8.173, 6.753, 19.864], [9.835, 4.07, 18.517], [8.021, 7.87, 23.502], [7.667, 8.261, 18.679], [6.266, 5.204, 22.4], [2.767, 5.205, 22.407], [4.432, 6.812, 19.825], [6.788, 2.996, 15.348], [1.019, 7.872, 23.506], [9.766, 1.325, 23.872], [8.031, 5.521, 18.191], [2.807, 0.21, 20.238], [1.006, 10.486, 18.362], [9.768, 5.208, 22.407], [8.022, 6.616, 21.919], [2.828, 9.34, 18.525], [9.701, 0.191, 20.258], [4.822, 8.386, 18.669], [8.019, 4.09, 22.114], [8.022, 9.339, 22.109], [2.856, 5.43, 20.227], [2.768, 6.577, 23.877], [9.272, 0.689, 14.893], [2.764, 1.323, 23.862], [1.017, 4.091, 22.119], [6.271, 6.574, 23.872], [6.243, 9.781, 17.902], [1.121, 7.967, 18.145], [4.514, 4.087, 22.109], [8.016, 2.618, 23.501], [9.766, 3.767, 23.933], [4.491, 1.548, 19.74], [2.626, 2.672, 19.635], [1.014, 6.619, 21.923], [1.053, 5.176, 18.469], [6.218, 0.787, 13.82], [2.97, 2.549, 13.113], [6.128, 0.485, 11.702], [6.405, 0.701, 16.323], [5.163, 6.22, 12.055], [1.044, 8.071, 15.736], [8.61, 2.225, 16.174], [4.754, 3.626, 12.503], [4.209, 1.974, 15.062], [0.336, 2.385, 17.964], [10.46, 0.488, 12.775], [7.993, 7.057, 16.463], [2.255, 3.826, 16.608], [7.607, 9.788, 14.73], [9.718, 2.762, 20.126], [4.35, 0.322, 18.139], [8.533, 9.392, 12.699], [2.222, 1.248, 16.122], [8.231, 0.276, 18.14]]}, "structure_after_r2SCAN": {"cell_angstrom": [10.5, 10.5, 29.0], "elements": "Si O O Si O O Si O O O O O O O O O O O Si Si O Si O O O O Si Si O O Si O O Si Si O Si O Si Si O O O O Si Si O O O O O O O Si Si O O O Si Si Si O O Si O O O Si O O O Si O O O O Hf O O O O Hf O O O O Hf O O O O O O Hf O Hf O O Hf O O O O Hf Hf Hf Hf Hf O Hf Hf Hf Hf O Hf Hf Hf O Hf O O O O Hf O Hf O O O O O O O O O O Hf O O Hf O Hf O O O O Dy Dy O O Dy Dy O O O La Dy O Dy O O O La O", "tags": "00100110100011011001000010011011101100100111100001101101110010010111010111121121111211222212122221221222112121112122112211122111221212221122211211111111111111111111", "positions_angstrom": [[9.808, 4.388, 5.862], [6.827, 3.411, 7.656], [9.432, 6.814, 11.996], [0.954, 9.727, 6.309], [6.502, 7.398, 5.313], [4.989, 7.086, 9.694], [2.956, 4.488, 9.065], [2.878, 5.903, 8.218], [8.625, 7.534, 9.638], [0.759, 0.532, 5.324], [5.803, 4.938, 5.865], [9.678, 7.114, 7.317], [5.665, 8.866, 11.61], [4.028, 0.984, 11.499], [9.866, 4.404, 7.477], [2.913, 8.337, 8.926], [4.746, 2.937, 18.123], [4.779, 7.23, 7.15], [6.358, 0.833, 6.297], [8.306, 1.939, 10.144], [8.28, 4.0, 5.468], [10.03, 7.358, 5.754], [0.396, 3.266, 5.369], [7.738, 0.859, 7.196], [5.975, 4.461, 10.21], [0.888, 8.255, 5.628], [6.811, 3.658, 6.059], [9.886, 6.884, 10.459], [1.846, 9.992, 10.742], [4.859, 0.7, 7.014], [10.376, 4.128, 8.977], [3.186, 7.837, 11.462], [1.26, 3.438, 14.234], [3.263, 0.778, 7.448], [5.868, 3.413, 8.982], [3.368, 4.77, 10.617], [3.914, 7.117, 8.494], [10.159, 9.804, 7.331], [1.026, 4.359, 15.531], [6.037, 6.415, 6.509], [4.265, 3.652, 8.475], [8.34, 7.466, 14.326], [6.643, 2.067, 9.722], [1.487, 3.783, 8.95], [4.808, 7.574, 11.262], [0.844, 1.93, 6.174], [7.196, 6.24, 7.667], [6.655, 10.052, 5.316], [10.175, 5.834, 5.187], [1.669, 1.934, 11.304], [10.229, 5.443, 9.884], [2.39, 1.992, 6.737], [0.706, 7.789, 10.335], [2.687, 0.898, 10.602], [7.415, 8.677, 5.711], [8.238, 1.551, 11.679], [9.309, 3.113, 9.685], [3.155, 0.995, 9.042], [9.21, 0.554, 7.843], [8.287, 7.394, 8.086], [5.808, 1.711, 15.053], [6.299, 2.237, 5.453], [8.869, 8.301, 5.066], [2.166, 8.448, 10.367], [10.222, 1.77, 7.374], [0.218, 8.536, 13.636], [1.135, 5.953, 15.408], [4.853, 4.739, 11.406], [7.6, 8.695, 7.353], [8.924, 0.577, 9.422], [2.43, 9.941, 6.977], [9.28, 7.98, 13.105], [6.332, 0.184, 19.959], [6.574, 8.55, 16.251], [6.362, 5.626, 20.124], [6.334, 8.942, 23.822], [6.331, 4.089, 18.608], [2.798, 7.838, 19.962], [2.836, 8.945, 23.824], [6.345, 2.768, 20.07], [9.914, 7.855, 19.897], [9.829, 9.258, 18.43], [9.595, 8.487, 16.572], [4.58, 6.54, 21.82], [9.788, 5.353, 20.14], [1.812, 0.731, 13.999], [4.579, 2.542, 23.396], [9.832, 6.504, 23.781], [1.082, 9.264, 22.011], [2.832, 3.69, 23.834], [10.009, 4.043, 16.245], [6.33, 1.249, 23.767], [4.653, 5.449, 18.162], [2.833, 10.379, 22.291], [1.075, 1.294, 21.811], [6.334, 10.38, 22.294], [4.578, 1.289, 21.81], [2.699, 9.325, 16.425], [9.834, 10.384, 22.297], [9.834, 8.947, 23.829], [7.996, 2.928, 18.137], [4.583, 9.262, 22.005], [8.083, 1.293, 21.815], [4.584, 7.796, 23.401], [0.959, 1.424, 19.643], [8.093, 1.478, 19.698], [1.08, 2.542, 23.401], [3.01, 4.166, 18.296], [6.327, 3.69, 23.824], [1.121, 6.675, 19.666], [8.232, 6.678, 19.759], [9.9, 3.996, 18.422], [8.085, 7.796, 23.401], [7.737, 8.214, 18.598], [6.331, 5.13, 22.3], [2.831, 5.131, 22.306], [4.491, 6.729, 19.724], [6.79, 2.982, 15.264], [1.083, 7.798, 23.406], [9.83, 1.251, 23.772], [8.094, 5.465, 18.088], [2.87, 0.132, 20.146], [1.069, 10.418, 18.27], [9.832, 5.134, 22.307], [8.086, 6.542, 21.819], [2.892, 9.255, 18.438], [9.762, 0.111, 20.162], [4.895, 8.328, 18.612], [8.083, 4.016, 22.014], [8.086, 9.265, 22.008], [2.92, 5.346, 20.131], [2.833, 6.503, 23.777], [9.223, 0.636, 14.79], [2.828, 1.248, 23.762], [1.082, 4.017, 22.019], [6.336, 6.5, 23.772], [6.296, 9.739, 17.826], [1.178, 7.9, 18.054], [4.578, 4.013, 22.009], [8.081, 2.544, 23.401], [9.83, 3.693, 23.833], [4.54, 1.484, 19.638], [2.689, 2.595, 19.539], [1.078, 6.545, 21.823], [1.109, 5.111, 18.385], [6.195, 0.76, 13.745], [2.957, 2.536, 13.068], [6.128, 0.457, 11.635], [6.446, 0.688, 16.239], [5.152, 6.202, 12.065], [1.097, 8.033, 15.618], [8.591, 2.182, 16.077], [4.764, 3.605, 12.498], [4.22, 1.958, 15.004], [0.446, 2.332, 17.89], [10.443, 0.47, 12.718], [8.024, 7.029, 16.385], [2.291, 3.799, 16.502], [7.565, 9.744, 14.62], [9.784, 2.684, 20.034], [4.399, 0.263, 18.046], [8.524, 9.349, 12.604], [2.264, 1.177, 16.069], [8.298, 0.23, 18.035]]}, "notes_on_the_results": {"known_limit": "Where our DFT code holds a lanthanide's 4f shell in the core, it uses pslibrary's PAW files with an added f projector. That projector was set by agreement with VASP, so a repeat in VASP isn't wholly independent. "}, "run_times": ["melt and quench of 2 cells with the learned potential PET-MAD, 64 runs (164 atoms): 2,496 to 7,906 s each on 4 vCPUs (AMD EPYC, Intel Xeon).", "r²SCAN relaxation in our DFT code, 128 runs (164 atoms): 144 to 1,318 s each on 16 vCPUs (AMD EPYC, Intel Xeon).", "HSE06 single point in our DFT code, 4 runs (164 atoms): 440 to 667 s each on 16 vCPUs (AMD EPYC)."]}